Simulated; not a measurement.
{"property": "capture of carriers at a defect's level", "host": "α-Al₂O₃", "formula": "Al2O3", "space_group": "R-3c", "defect": "C on a site of Al next to Ga on a site of Al", "symbol": "C_Al–Ga_Al", "level": "(+3/+2)", "series": ["Capture at the levels of C_Al–Ga_Al in α-Al₂O₃", "Capture at the (+3/+2) level of C_Al in α-Al₂O₃, alone and with a neighbouring defect", "Capture at the (+3/+2) level of Ga_Al in α-Al₂O₃, alone and with a neighbouring defect"], "method": "Every value is calculated by DFT, and not measured, in our plane-wave PAW DFT code. Each is under its method's name: the screened hybrid HSE06; DD-r²SCAN, which is r²SCAN with a share of 1/ε∞ = 0.322 of unscreened exact exchange; the middle-range hybrid HISS; or plain r²SCAN, whose gap is too narrow. The cell has 190 sites, on r²SCAN's lattice, with one mean-value k-point and smooth cutoffs centred on 510 eV (HSE06 and HISS) and 540 eV (DD-r²SCAN and r²SCAN). Each charge's start came from a search of many sites, shapes and spins in r²SCAN and HSE06, on an earlier build. HSE06 relaxed those starts. To find two states that a downhill path joins, one charge's structure is then given the other charge and relaxed. Each method relaxed both states at those spins, and followed each along the line through the minima, with closed shells kept unpolarised. Lower electronic states were searched for at both minima's structures, and not at the other points. The points take a looser SCF tolerance than the default, which moved a test's energy by under 0.2 meV. Where the carrier leaves its orbital on the defect, the difference of the two curves is extended as a straight line. Levels have Kumagai and Oba's correction (Phys. Rev. B 89, 195205), and count from that method's own band edges. The ions beyond the cell are added, as a second vibration that a point charge displaces, to the relaxation energies, Huang–Rhys factors, light, barriers and cross-sections. Cross-sections follow Alkauskas, Yan and Van de Walle (Phys. Rev. B 90, 075202), on each method's anharmonic curves. All take HSE06's electron–phonon coupling with the bands within 26 meV of the edge, uncorrected for the cell's charge, and a point charge's Sommerfeld factor at HSE06's harmonic mean mass. That analysis is by our own code. There is no spin–orbit coupling, dispersion term, vibrational entropy or narrowing of the gap by vibrations.", "lab_check": {"result": "This kind missed most of the marks that were set before it was compared with measurements. Only its levels passed. The figures are HSE06's, mostly for Si, Ge and GaN, and no gate oxide or silicon nitride was checked.", "levels": "Passed in HSE06 and DD-r²SCAN, and missed in the other two. 55 of 57 were found, and missed by 0.13 eV on average (10% of the gap), and by up to 0.67. DD-r²SCAN's missed by 0.13, HISS's by 0.18 and r²SCAN's by 0.28. Differences within a host missed by 0.14 eV, which is 90% of their mean size, though those over 0.2 eV had the right sign in 93% of pairs. The only three in oxides (Ga₂O₃ and ZnO) were all about 0.4 eV too shallow (34 to 71% of their depth). HSE06's gaps of GaN and AlN are 8% too narrow, and the other hybrids' 5 to 16% too wide. Oxides' gaps may be further off.", "relaxation_energies": "Missed. 20 were too large by 0.17 eV on average (53% of the measured mean), as an offset and not a factor, and the other hybrids' were larger still. In GaN about 0.07 eV of that comes from how the measured ones are defined. Changes within a host were good to 28%, and those over 0.1 eV had the right sign in 96% of pairs. Ten phonon energies were 37% too low, largely as they leave out the ions beyond the cell.", "light": "Missed. All 16 energies were too low, by 0.45 eV on average (17%; DD-r²SCAN's missed by 12% and HISS's by 11%) and by up to 1.3 in ZnO, though changes over 0.2 eV within a host all had the right sign. Ten widths in GaN were within 11% on average, but their order was unreliable.", "cross_sections": "Missed badly. 30 of 44 got a value. The 16 that release under three times their relaxation energy were off by a median factor of 10, and by up to 10⁵. The other 14 were off by a median factor of about 6,000, and by up to 10¹⁰ or more, nearly all too low, as were all 7 at attractive centres.", "barriers": "Missed. The cross-sections' own had a value for only 11, which missed by 0.02 eV on average, or as much as their size. Of the 16 classical barriers on the curves, 8 were under 0.1 eV, and the rest were 0.12 to 2.3 eV. So a high barrier or a small cross-section here doesn't show that the real capture is slow."}, "known_error": "A random sample, of 69 levels of 25 defects, was repeated in HSE06 in a cell about twice as large, at one k-point. In gaps over 2 eV the levels moved by 0.3% of the gap on average, the relaxation energies by 1.5% of their mean and the barriers by 5% of theirs. In narrower gaps those were 1.3%, 7% and 27%, the last mostly in a few cases. Cross-sections typically moved under twofold, but at worst by over 10⁵ (in Ge). By the later, fuller set of those repeats, about one in nine distances between the minima, and one in seven Huang–Rhys factors, moved by 10% or more. Searching 26 crossings in all coordinates changed their barriers by about 20% of their mean, and lowered 5 by over 0.1 eV. In a small cell, VASP's HSE06 repeated 172 sums of the two relaxation energies to 0.3% of their mean in the wider gaps, and to 0.5% in the narrower. In one more it ended in another electronic state, and was 55% higher. A barrier that rests on an extended curve is rough. Searching 61 defects again, with three times the random moves, found a lower state at 7 of their 183 stable charges (4%).", "definitions": "Q is the mass-weighted distance along the straight line from the higher charge's minimum (x = 0) to the lower's (x = 1). A charge's relaxation energy is its energy at the other's structure above its own minimum. Its phonon energy is from the cell's curvature along Q about that minimum, and its Huang–Rhys factor counts the phonons in its relaxation. A barrier on the curves is the least classical energy at which the two states meet, with the carrier at its band's edge. Tunnelling or a crossing off the line can make a real activation energy far lower, and a repulsive centre's field adds to it. Marcus's is (released − λ)²/4λ, for the mean relaxation energy λ, where the two are within twofold. A capture is inverted if it releases more than the final charge's relaxation energy. Light's energies are vertical ones, between the level and that band's edge. They're given where they lie in the gap and both charges keep the carrier on the defect, and don't show that it glows. A width is at half height, for a Gaussian. It takes one vibration along the line for all those in the cell, and so is narrower than they would give wherever soft and stiff ones both take part. A cross-section is for direct capture by many phonons alone, into one final structure, and is the coefficient over √(3kT/m), with the density-of-states mass. It leaves out capture through excited or hydrogen-like states, other vibrations, Auger capture and light, so a real one can be far larger. The carrier is taken to be in its band, though many oxides trap holes by themselves. A host's atom between the sites, with an empty site beside it, has sometimes just swung aside by about 1 Å, with its bonds whole. A small v is a vacancy.", "notes_with_values_in_HSE06_unless_they_name_another_method": ["Some of these results are doubtful; see the notes after them."], "band_gap_eV": {"HSE06": 8.11, "DD-r²SCAN": 10.15, "HISS": 9.45, "r²SCAN": 7.15}, "level_above_valence_band_eV": {"HSE06": 0.25, "DD-r²SCAN": 1.24, "HISS": 0.68, "r²SCAN": -0.35}, "distance_between_the_minima_u½Å": {"HSE06": 1.59, "DD-r²SCAN": 1.67, "HISS": 1.67, "r²SCAN": 1.29}, "longest_move_of_an_atom_Å": {"HSE06": 0.15, "DD-r²SCAN": 0.18, "HISS": 0.18, "r²SCAN": 0.1}, "part_of_each_relaxation_energy_from_ions_beyond_the_cell_eV": 0.39, "states": [{"charge": 3, "net_spin_μB": 2, "structure_in_HSE06": "One C lies 0.82 Å from a 6-fold site of Al, with 3 O at 1.28 to 1.30 Å. One Ga lies on a 6-fold site of Al, with 6 O at 1.84 to 2.33 Å. Those two atoms are 3.10 Å apart.", "relaxation_is_a_rough_one_from_an_extended_curve_in": "r²SCAN", "relaxation_energy_eV": {"HSE06": 1.12, "DD-r²SCAN": 1.54, "HISS": 1.52, "r²SCAN": 0.67}, "phonon_energy_meV": {"HSE06": 55, "DD-r²SCAN": 59, "HISS": 59, "r²SCAN": 44}, "Huang_Rhys_factor": {"HSE06": 17.0, "DD-r²SCAN": 23.0, "HISS": 23.0, "r²SCAN": 9.8}}, {"charge": 2, "net_spin_μB": 1, "structure_in_HSE06": "One C lies 0.85 Å from a 6-fold site of Al, with 3 O at 1.28 to 1.29 Å. One Ga lies on a 6-fold site of Al, with 6 O at 1.82 to 2.36 Å. Those two atoms are 3.11 Å apart.", "relaxation_energy_eV": {"HSE06": 1.32, "DD-r²SCAN": 1.64, "HISS": 1.64, "r²SCAN": 0.83}, "phonon_energy_meV": {"HSE06": 61, "DD-r²SCAN": 64, "HISS": 64, "r²SCAN": 54}, "Huang_Rhys_factor": {"HSE06": 19.0, "DD-r²SCAN": 23.0, "HISS": 23.0, "r²SCAN": 12.0}}], "electron_capture": {"reaction": "C_Al–Ga_Al(+3) + e⁻ → C_Al–Ga_Al(+2)", "centre": "attractive", "energy_released_eV": {"HSE06": 7.86, "DD-r²SCAN": 8.91, "HISS": 8.76, "r²SCAN": 7.5}, "barrier_rests_on_an_extended_curve_in": "HSE06, DD-r²SCAN, HISS and r²SCAN", "barrier_on_the_curves_eV": {"HSE06": "over 2.5", "DD-r²SCAN": "over 2.5", "HISS": "over 2.5", "r²SCAN": "over 2.5"}, "Marcus's_barrier_eV": {"HSE06": "over 2.5", "DD-r²SCAN": "over 2.5", "HISS": "over 2.5", "r²SCAN": "over 2.5"}, "emitted_light_eV": {"HSE06": 6.55, "DD-r²SCAN": 7.27, "HISS": 7.12, "r²SCAN": 6.68}, "its_width_at_0_K_eV": {"HSE06": 0.63, "DD-r²SCAN": 0.79, "HISS": 0.79, "r²SCAN": 0.59}, "doubts_on_the_cross_section": "In HSE06 the capture releases over three times its relaxation energy, where one vibration gives far too little, and other routes usually take over. An attractive centre often captures much faster through its hydrogen-like states.", "direct_multiphonon_cross_section_at_300_K_cm²": {"HSE06": "under 1e-24", "DD-r²SCAN": "under 1e-24", "HISS": "under 1e-24", "r²SCAN": "under 1e-24"}, "in_HSE06": {"coupling_eV_per_u½Å": 0.0017, "coupling_taken_at": "C_Al–Ga_Al(+3)", "Sommerfeld_factor_at_300_K": 30.0}}, "hole_capture": {"reaction": "C_Al–Ga_Al(+2) + h⁺ → C_Al–Ga_Al(+3)", "centre": "repulsive", "energy_released_eV": {"HSE06": 0.25, "DD-r²SCAN": 1.24, "HISS": 0.68, "r²SCAN": -0.35}, "barrier_on_the_curves_eV": {"DD-r²SCAN": 0.02}, "Marcus's_barrier_eV": {"HSE06": 0.19, "DD-r²SCAN": 0.02, "HISS": 0.13, "r²SCAN": 0.4}, "absorbed_light_that_frees_the_carrier_eV": {"HSE06": 1.57, "DD-r²SCAN": 2.88, "HISS": 2.32, "r²SCAN": 0.47}, "doubts_on_the_cross_section": "A point charge overstates the repulsion of so heavy or weakly screened a carrier.", "direct_multiphonon_cross_section_at_300_K_cm²": {"HSE06": 2.7e-24, "DD-r²SCAN": 2.1e-21, "HISS": 6.1e-23, "r²SCAN": "under 1e-24"}, "its_range_among_the_hybrids_in_decades": 2.9, "in_HSE06": {"coupling_eV_per_u½Å": 0.0096, "coupling_taken_at": "C_Al–Ga_Al(+3)", "Sommerfeld_factor_at_300_K": 5.9e-06, "coefficient_at_300_K_cm³_per_s": 2.2e-17, "cross_section_cm²": {"150 K": "under 1e-24", "450 K": 6.1e-23}, "its_activation_energy_near_300_K_eV": 0.21}}, "agreement_between_methods": {"the_level_lies": {"in the gap's lower half": "HSE06, DD-r²SCAN and HISS", "outside the gap": "r²SCAN"}, "the_lower_barrier_on_the_curves_is": {"the hole's": "HSE06, DD-r²SCAN, HISS and r²SCAN"}, "the_electron's_capture_is": {"inverted": "HSE06, DD-r²SCAN, HISS and r²SCAN"}, "the_hole's_capture_is": {"not inverted": "HSE06, DD-r²SCAN, HISS and r²SCAN"}, "range_of_λ_among_the_hybrids_as_percent_of_its_mean": 25}, "atoms_in_HSE06": {"orbital_that_takes_the_carrier": "By Löwdin's projections at x = 0.5 and one k-point, which can make like atoms differ, it has 63% on O9 (mostly p), 14% on O15 (mostly p) and 5% on O4 (mostly p), and 5% on the half of the atoms that is furthest from the defect.", "bonds_and_near_distances_that_change_most_Å_from_+3_to_+2": ["O9–Al3 2.017 → 1.872", "O9–Al1 1.896 → 1.772", "Al1–O12 1.899 → 2.017", "Al2–O14 1.862 → 1.956", "O15–Al4 2.059 → 1.966", "Al3–O13 1.837 → 1.917"], "columns": "atom | place at x = 0, in Å from the defect's middle | move to x = 1, in Å | moments at x = 0 and 1, in μB | Bader charges likewise", "nearest_atoms": ["C1 | -0.04 -1.36 0.73 | 0.00 0.01 0.03 | 0.01 0.00 | 2.39 2.39", "Ga1 | 0.04 1.36 -0.73 | -0.01 0.00 -0.01 | 0.00 0.00 | 2.04 2.04", "O1 | -0.70 -0.27 0.77 | 0.02 0.01 0.05 | 0.01 0.00 | -1.38 -1.39", "O2 | 1.25 -1.36 0.76 | 0.01 0.00 0.01 | 0.01 0.01 | -1.40 -1.41", "O3 | -0.68 -2.49 0.68 | 0.01 0.01 0.07 | 0.02 0.01 | -1.40 -1.41", "O4 | 0.69 -0.13 -1.57 | 0.04 0.03 0.02 | 0.04 0.01 | -1.53 -1.55", "O5 | 0.93 2.85 -1.44 | 0.00 0.01 0.00 | 0.00 0.00 | -1.61 -1.61", "O6 | -1.73 1.46 -1.39 | -0.01 0.01 -0.01 | 0.01 0.00 | -1.60 -1.60", "O7 | 1.40 1.40 0.77 | 0.00 0.01 0.01 | 0.00 0.00 | -1.64 -1.65", "O8 | -0.78 2.58 0.79 | 0.00 0.00 0.00 | 0.00 0.00 | -1.65 -1.65", "O9 | -1.64 -1.41 -1.62 | 0.08 0.03 0.07 | 0.72 0.02 | -1.07 -1.69", "O10 | 0.82 -2.74 -1.64 | 0.00 0.00 0.03 | 0.67 0.69 | -1.11 -1.08", "Al1 | -2.52 -2.73 -0.59 | 0.07 0.09 -0.09 | 0.01 0.00 | 2.59 2.59", "Al2 | -2.51 0.11 -2.33 | 0.05 -0.10 0.04 | 0.01 0.00 | 2.59 2.59", "O11 | 1.62 1.31 -3.61 | 0.00 0.01 -0.01 | 0.00 0.00 | -1.72 -1.72", "Al3 | -0.02 -1.30 -2.81 | -0.07 0.00 0.11 | 0.01 0.01 | 2.59 2.59", "O12 | -3.08 -3.93 0.78 | 0.00 0.02 -0.02 | 0.00 0.00 | -1.72 -1.72", "O13 | 1.62 -1.24 -3.63 | -0.02 -0.01 0.03 | 0.01 0.01 | -1.71 -1.71", "O14 | -3.17 1.31 -3.59 | 0.00 -0.02 0.01 | 0.00 0.00 | -1.72 -1.72", "O15 | -3.15 -1.25 -3.54 | -0.05 0.03 -0.08 | 0.14 0.00 | -1.61 -1.72", "Al4 | -2.40 0.05 -4.95 | -0.03 -0.01 0.03 | 0.00 0.00 | 2.59 2.59", "O16 | 1.43 -4.07 -3.53 | 0.00 -0.01 -0.01 | 0.20 0.16 | -1.56 -1.59"]}, "curves_in_HSE06": {"columns": "x | Q in u½Å | the cell's energy in eV above its own minimum, of C_Al–Ga_Al(+3) | of C_Al–Ga_Al(+2). Brackets mark a point that the curve leaves out, as one charge's electrons are changing their state there or before it, and a dash one that wasn't obtained.", "points": ["-1.65 | -2.62 | 2.602 | –", "-1.22 | -1.93 | 1.402 | –", "-0.80 | -1.27 | 0.603 | (2.150)", "-0.40 | -0.63 | 0.146 | (1.475)", "0.00 | 0.00 | 0.000 | 0.920", "0.25 | 0.40 | 0.056 | 0.572", "0.50 | 0.79 | 0.219 | 0.266", "0.75 | 1.19 | 0.465 | 0.068", "1.00 | 1.59 | (0.723) | 0.000", "1.36 | 2.16 | (1.015) | 0.148", "1.72 | 2.73 | – | 0.609", "2.09 | 3.31 | – | 1.410", "2.46 | 3.90 | – | 2.612"]}, "host_crystal": {"primitive_cell_Å": ["-4.7596 0.0000 0.0000", "2.3798 -4.1219 0.0000", "-2.3798 1.3740 4.3321"], "supercell_matrix": [[-2, -3, -1], [0, 2, -1], [3, 0, -1]], "nearest_image_Å": 12.7, "means_over_directions_in_r²SCAN": {"optical_permittivity": 3.1, "static_permittivity": 10.1, "mean_longitudinal_optical_phonon_meV": 108}, "masses_of_one_band_and_valley_in_HSE06": {"electron": {"density_of_states": 0.38, "harmonic_mean": 0.38}, "hole": {"density_of_states": 2.1, "harmonic_mean": 0.9}}}, "notes_on_the_results": {"notes_with_values_in_HSE06_unless_they_name_another_method": ["In HSE06 the carrier changes its orbital on the defect between the minima. The curves keep to one orbital, so barriers beyond that change are less sure.", "In r²SCAN the level lies outside the gap, so one of the two charges would give up its carrier to a band.", "In r²SCAN the carrier moves to other atoms on the way to the conduction band, and the curves follow it. Its first orbital might give a lower barrier."]}, "run_times": ["HSE06 relaxation and search for lower electronic states in our DFT code, 3 runs (190 atoms): 28 to 35 s each on one H100.", "HSE06 in our DFT code: both charges' relaxations, the points of both curves, and the searches for lower electronic states (190 atoms): 255 s on one H100.", "HSE06 relaxation of the perfect supercell, and band edges in the primitive cell, in our DFT code (190 atoms): 22 s on one H200.", "HSE06 electron–phonon couplings with the band edges in our DFT code (190 atoms): 141 s on one H100.", "DD-r²SCAN in our DFT code: both charges' relaxations, the points of both curves, and the searches for lower electronic states (190 atoms): 231 s on one H100.", "DD-r²SCAN relaxation of the perfect supercell, and band edges in the primitive cell, in our DFT code (190 atoms): 14 s on one H200.", "HISS in our DFT code: both charges' relaxations, the points of both curves, and the searches for lower electronic states (190 atoms): 245 s on one H100.", "HISS relaxation of the perfect supercell, and band edges in the primitive cell, in our DFT code (190 atoms): 28 s on one H200.", "r²SCAN in our DFT code: both charges' relaxations, the points of both curves, and the searches for lower electronic states (190 atoms): 886 s on 32 vCPUs (Intel Xeon 6975P-C).", "r²SCAN relaxation of the perfect supercell, and band edges in the primitive cell, in our DFT code (190 atoms): 12 s on 32 vCPUs (AMD EPYC)."]}